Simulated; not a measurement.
{"formula": "Ca2BeMnO5", "space_group": "Cmc2_1", "property": "magnetic ground state among collinear orders", "method": {"name": "r²SCAN+U (U = 1.7 eV on Mn)", "program": "dft", "known_error": "On oxides and halides with a U in our tests, it told rightly whether a magnet has a net moment or is an antiferromagnet in 158 of 184, missed measured ordered moments by 0.3 μB on average, and gave an order to 10 of 11 that really have none. Its competing phases and elements may have used any of our builds. Put on one zero, their energies agreed within 0.13 meV per atom in nine of ten, but about one magnetic run in fifty ended in another state."}, "notes": ["The moments are spins alone, and a site's is that within a sphere whose radius is about 0.4 of its atom's shortest bond.", "A label such as O2 counts that element's sites, in the structure's order.", "In our tests on oxides, the gap in r²SCAN with a U missed measured ones by 0.5 eV on average, and was about as often too wide as too narrow."], "caution": "Some of these results are doubtful; see the notes after them.", "structure": {"cell": {"a": 2.999, "b": 13.004, "c": 9.825}, "sites": [["Ca", "4a", 0, 0.0965, 0], ["Ca", "4a", 0, 0.129, 0.3485], ["Be", "4a", 0, 0.44, 0.2364], ["Mn", "4a", 0, 0.2062, 0.643], ["O", "4a", 0, 0.0568, 0.6519], ["O", "4a", 0, 0.2867, 0.0146], ["O", "4a", 0, 0.3103, 0.2683], ["O", "4a", 0, 0.3464, 0.6646], ["O", "4a", 0, 0.4972, 0.3756]], "relaxed_in": "r²SCAN+U (U = 1.7 eV on Mn)", "starting_structure": "a calculated one from the Alexandria database"}, "values": {"magnetic_order": "ferromagnetic", "kind_of_order_is_decided_in_this_method": true, "net_moment_μB_per_formula_unit": 3.0, "magnetisation_T": 0.37, "site_moments_μB": {"Mn": 2.61, "O2": -0.03, "O3": -0.05, "O4": 0.03}, "list_of_orders": [{"order": "parallel spins", "energy_meV_per_magnetic_atom": 0}, {"order": "spins opposed in none of the Mn–Mn pairs at 3.00 Å, none at 5.26 Å and all at 6.67 Å", "energy_meV_per_magnetic_atom": 0.5}, {"order": "spins opposed in none of the Mn–Mn pairs at 3.00 Å, half at 5.26 Å and none at 6.67 Å", "energy_meV_per_magnetic_atom": 0.5}, {"order": "spins opposed in none of the Mn–Mn pairs at 3.00 Å, half at 5.26 Å and all at 6.67 Å", "energy_meV_per_magnetic_atom": 1.0}, {"order": "spins opposed in all of the Mn–Mn pairs at 3.00 Å, half at 5.26 Å and half at 6.67 Å", "energy_meV_per_magnetic_atom": 20}]}, "ground_state": {"method": "r²SCAN+U", "program": "dft", "energy_above_hull_meV_per_atom": 66}, "notes_on_the_results": {"notes": ["By their coarse meshes of k-points, the list's energies can be several meV off.", "This is the lowest state found from 13 collinear starts. The list's distances and energies, per Mn, are from rougher runs with fewer k-points, on the structure relaxed from parallel spins. With the full k-points, and relaxed only where that promised a gain, the best other state lies 0.5 meV per Mn higher. The list leaves out further states, from +1.1 up."]}}